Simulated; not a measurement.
{"formula": "Y4RuAg3", "space_group": "P4/mmm", "property": "Bader charges", "method": {"name": "r²SCAN, with Bader's analysis of the density", "program": "our DFT code", "known_error": "In our tests on over 100 crystals, our DFT code's and VASP's mean charges of an element differed by 0.01 e in the median, and by about 0.3 e at most, in perchlorates, where our DFT code's match a calculation with all the electrons."}, "notes": ["Sites are numbered by element in the order of the structure's list, and are given only where an element's atoms differ by 0.05 e or more.", "A Bader charge is not an oxidation state: in a salt it's usually smaller, and in an alloy it also counts how the atoms share the space.", "Our own script averages the atoms' charges, and gives any maximum of the density on a bond between two like atoms of a non-metal or metalloid to those atoms.", "Electrons between the atoms, as in an electride, count as an atom's unless the density has a maximum there."], "structure": {"cell": {"a": 3.521, "c": 14.636}, "sites": [["Y", "2g", 0, 0, 0.1115], ["Y", "2g", 0, 0, 0.3716], ["Ru", "1c", 0.5, 0.5, 0], ["Ag", "1d", 0.5, 0.5, 0.5], ["Ag", "2h", 0.5, 0.5, 0.2444]], "relaxed_in": "r²SCAN", "starting_structure": "a calculated one from the Alexandria database"}, "values": {"mean_charges_e": {"Y": 1.57, "Ru": -1.88, "Ag": -1.46}, "charges_of_unlike_sites_e": {"Ag1": -1.56, "Ag2": -1.41}, "mean_basin_volumes_Å3": {"Y": 16.4, "Ru": 28.2, "Ag": 29.2}}, "ground_state": {"method": "r²SCAN", "program": "our DFT code", "energy_above_hull_meV_per_atom": 14, "magnetic_order": "none"}, "run_times": {"this_property": ["Our DFT code, r²SCAN single point with Bader charges (8 atoms, 484 k-points): 20 s on 4 vCPUs (AMD EPYC)."]}}